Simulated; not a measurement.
{"series": "dissociative adsorption, as the face changes (reaction: B(CH₃)₃(g) → B(CH₃)₂* + CH₃*; crystal: Si; cover of the other sites: H)", "what_changes": "the face", "about": "These values are gathered from the members' own records, and the series may have further members that aren't given here. A pair of members is compared in the methods that have both. The methods disagree on it if two put it in opposite orders, each by more than any stated margin, and it's otherwise too close to tell if one is within that margin. Signs are counted likewise. A percentage is null where the mean size is within the margin. Agreement between methods doesn't show that they're right.", "quantities": [{"quantity": "the barrier from the lowest earlier minimum on the surface to the saddle, in eV", "methods_and_checks": [{"for": ["(001)-2×1 with rebonded SB steps, at two neighbouring rebonded atoms at a step's foot (bare Si and bare Si)"], "about": "Plane-wave PAW DFT on slabs in the DFT code, with no zero-point terms. A learned potential proposed the structures, r²SCAN+rVV10 converged them, and any other method is a single point on those. This sort of step missed our check against measurements. Against 3 measured activation energies of hydrides' and HCl's sticking on Si(001) and Ge(001), with zero-point terms added and the lowest of our mechanisms for each, r²SCAN+rVV10 was off by 0.33 eV on average (98% of their mean size), and too low in each. On the same structures the error was 0.26 eV (77%) in HSE06-D3(BJ), 0.21 eV (62%) in rev-vdW-DF2, 0.19 eV (57%) in RPBE. An apparent activation energy of sticking is only a rough measure of the saddle's energy from the gas. RPBE has no dispersion term, so can put a state that dispersion binds, as it does a large adsorbed molecule, far too high. The methods' agreement is therefore also counted without it."}, {"for": ["(110), at two bonded surface atoms (bare Si and bare Si)"], "about": "Plane-wave PAW DFT on slabs in the DFT code, with no zero-point terms. A learned potential proposed the structures, r²SCAN+rVV10 converged them, and any other method is a single point on those. This sort of step missed our check against measurements. Against 3 measured activation energies of hydrides' and HCl's sticking on Si(001) and Ge(001), with zero-point terms added and the lowest of our mechanisms for each, r²SCAN+rVV10 was off by 0.33 eV on average (98% of their mean size), and too low in each. On the same structures the error was 0.26 eV (77%) in HSE06-D3(BJ), 0.21 eV (62%) in rev-vdW-DF2, 0.19 eV (57%) in RPBE. An apparent activation energy of sticking is only a rough measure of the saddle's energy from the gas. RPBE has no dispersion term, so can put a state that dispersion binds, as it does a large adsorbed molecule, far too high. The methods' agreement is therefore also counted without it. A value “on a cluster” is a hybrid's on the slab, corrected to the named method on a cluster that is cut from it, and so isn't independent of that hybrid's."}], "members": [{"member": "(001)-2×1 with rebonded SB steps, at two neighbouring rebonded atoms at a step's foot (bare Si and bare Si)", "r²SCAN+rVV10": 0.19, "HSE06-D3(BJ)": 0.18, "rev-vdW-DF2": 0.27, "RPBE": 0.24, "ωB97M-V": 0.08}, {"member": "(110), at two bonded surface atoms (bare Si and bare Si)", "r²SCAN+rVV10": 0.22, "CCSD(T) on a cluster": 0.31, "HSE06-D3(BJ)": 0.26, "rev-vdW-DF2": 0.29, "RPBE": 0.58, "ωB97M-V on a cluster": 0.3}], "agreement": {"margin": 0.03, "all methods but RPBE and CCSD(T) on a cluster and ωB97M-V on a cluster": {"on_each_member's_sign": {"agree": 2, "disagree": 0}, "on_each_pair's_order": {"agree": 0, "disagree": 0, "too_close_to_tell": 1}}, "all methods": {"on_each_member's_sign": {"agree": 2, "disagree": 0}, "on_each_pair's_order": {"agree": 0, "disagree": 0, "too_close_to_tell": 1}}, "HSE06-D3(BJ) against r²SCAN+rVV10": {"on_each_member's_sign": {"agree": 2, "disagree": 0}, "on_each_pair's_order": {"agree": 0, "disagree": 0, "too_close_to_tell": 1}, "mean_difference": 0.015, "mean_absolute_difference_as_percent_of_the_mean_size": 12.2, "mean_absolute_difference_in_changes_between_members_as_percent_of_their_mean_size": null}, "rev-vdW-DF2 against r²SCAN+rVV10": {"on_each_member's_sign": {"agree": 2, "disagree": 0}, "on_each_pair's_order": {"agree": 0, "disagree": 0, "too_close_to_tell": 1}, "mean_difference": 0.075, "mean_absolute_difference_as_percent_of_the_mean_size": 36.6, "mean_absolute_difference_in_changes_between_members_as_percent_of_their_mean_size": null}, "RPBE against r²SCAN+rVV10": {"on_each_member's_sign": {"agree": 2, "disagree": 0}, "on_each_pair's_order": {"agree": 0, "disagree": 0, "too_close_to_tell": 1}, "mean_difference": 0.205, "mean_absolute_difference_as_percent_of_the_mean_size": 100.0, "mean_absolute_difference_in_changes_between_members_as_percent_of_their_mean_size": null}}}, {"quantity": "the largest rise on the whole way from the reactants to the products, any desorption included, in eV", "methods_and_checks": [{"for": ["(001)-2×1 with rebonded SB steps, at two neighbouring rebonded atoms at a step's foot (bare Si and bare Si)"], "about": "Plane-wave PAW DFT on slabs in the DFT code, with no zero-point terms. A learned potential proposed the structures, r²SCAN+rVV10 converged them, and any other method is a single point on those. This sort of step missed our check against measurements. Against 3 measured activation energies of hydrides' and HCl's sticking on Si(001) and Ge(001), with zero-point terms added and the lowest of our mechanisms for each, r²SCAN+rVV10 was off by 0.33 eV on average (98% of their mean size), and too low in each. On the same structures the error was 0.26 eV (77%) in HSE06-D3(BJ), 0.21 eV (62%) in rev-vdW-DF2, 0.19 eV (57%) in RPBE. An apparent activation energy of sticking is only a rough measure of the saddle's energy from the gas. RPBE has no dispersion term, so can put a state that dispersion binds, as it does a large adsorbed molecule, far too high. The methods' agreement is therefore also counted without it."}, {"for": ["(110), at two bonded surface atoms (bare Si and bare Si)"], "about": "Plane-wave PAW DFT on slabs in the DFT code, with no zero-point terms. A learned potential proposed the structures, r²SCAN+rVV10 converged them, and any other method is a single point on those. This sort of step missed our check against measurements. Against 3 measured activation energies of hydrides' and HCl's sticking on Si(001) and Ge(001), with zero-point terms added and the lowest of our mechanisms for each, r²SCAN+rVV10 was off by 0.33 eV on average (98% of their mean size), and too low in each. On the same structures the error was 0.26 eV (77%) in HSE06-D3(BJ), 0.21 eV (62%) in rev-vdW-DF2, 0.19 eV (57%) in RPBE. An apparent activation energy of sticking is only a rough measure of the saddle's energy from the gas. RPBE has no dispersion term, so can put a state that dispersion binds, as it does a large adsorbed molecule, far too high. The methods' agreement is therefore also counted without it. A value “on a cluster” is a hybrid's on the slab, corrected to the named method on a cluster that is cut from it, and so isn't independent of that hybrid's."}], "members": [{"member": "(001)-2×1 with rebonded SB steps, at two neighbouring rebonded atoms at a step's foot (bare Si and bare Si)", "r²SCAN+rVV10": 0.19, "HSE06-D3(BJ)": 0.18, "rev-vdW-DF2": 0.27, "RPBE": 0.24, "ωB97M-V": 0.08}, {"member": "(110), at two bonded surface atoms (bare Si and bare Si)", "r²SCAN+rVV10": 0.22, "CCSD(T) on a cluster": 0.31, "HSE06-D3(BJ)": 0.26, "rev-vdW-DF2": 0.29, "RPBE": 0.8, "ωB97M-V on a cluster": 0.3}], "agreement": {"margin": 0.03, "all methods but RPBE and CCSD(T) on a cluster and ωB97M-V on a cluster": {"on_each_member's_sign": {"agree": 2, "disagree": 0}, "on_each_pair's_order": {"agree": 0, "disagree": 0, "too_close_to_tell": 1}}, "all methods": {"on_each_member's_sign": {"agree": 2, "disagree": 0}, "on_each_pair's_order": {"agree": 0, "disagree": 0, "too_close_to_tell": 1}}, "HSE06-D3(BJ) against r²SCAN+rVV10": {"on_each_member's_sign": {"agree": 2, "disagree": 0}, "on_each_pair's_order": {"agree": 0, "disagree": 0, "too_close_to_tell": 1}, "mean_difference": 0.015, "mean_absolute_difference_as_percent_of_the_mean_size": 12.2, "mean_absolute_difference_in_changes_between_members_as_percent_of_their_mean_size": null}, "rev-vdW-DF2 against r²SCAN+rVV10": {"on_each_member's_sign": {"agree": 2, "disagree": 0}, "on_each_pair's_order": {"agree": 0, "disagree": 0, "too_close_to_tell": 1}, "mean_difference": 0.075, "mean_absolute_difference_as_percent_of_the_mean_size": 36.6, "mean_absolute_difference_in_changes_between_members_as_percent_of_their_mean_size": null}, "RPBE against r²SCAN+rVV10": {"on_each_member's_sign": {"agree": 2, "disagree": 0}, "on_each_pair's_order": {"agree": 0, "disagree": 0, "too_close_to_tell": 1}, "mean_difference": 0.315, "mean_absolute_difference_as_percent_of_the_mean_size": 153.7, "mean_absolute_difference_in_changes_between_members_as_percent_of_their_mean_size": null}}}, {"quantity": "the saddle's energy from the gas, in eV", "methods_and_checks": [{"for": ["(001)-2×1 with rebonded SB steps, at two neighbouring rebonded atoms at a step's foot (bare Si and bare Si)"], "about": "Plane-wave PAW DFT on slabs in the DFT code, with no zero-point terms. A learned potential proposed the structures, r²SCAN+rVV10 converged them, and any other method is a single point on those. This sort of step missed our check against measurements. Against 3 measured activation energies of hydrides' and HCl's sticking on Si(001) and Ge(001), with zero-point terms added and the lowest of our mechanisms for each, r²SCAN+rVV10 was off by 0.33 eV on average (98% of their mean size), and too low in each. On the same structures the error was 0.26 eV (77%) in HSE06-D3(BJ), 0.21 eV (62%) in rev-vdW-DF2, 0.19 eV (57%) in RPBE. An apparent activation energy of sticking is only a rough measure of the saddle's energy from the gas. RPBE has no dispersion term, so can put a state that dispersion binds, as it does a large adsorbed molecule, far too high. The methods' agreement is therefore also counted without it."}, {"for": ["(110), at two bonded surface atoms (bare Si and bare Si)"], "about": "Plane-wave PAW DFT on slabs in the DFT code, with no zero-point terms. A learned potential proposed the structures, r²SCAN+rVV10 converged them, and any other method is a single point on those. This sort of step missed our check against measurements. Against 3 measured activation energies of hydrides' and HCl's sticking on Si(001) and Ge(001), with zero-point terms added and the lowest of our mechanisms for each, r²SCAN+rVV10 was off by 0.33 eV on average (98% of their mean size), and too low in each. On the same structures the error was 0.26 eV (77%) in HSE06-D3(BJ), 0.21 eV (62%) in rev-vdW-DF2, 0.19 eV (57%) in RPBE. An apparent activation energy of sticking is only a rough measure of the saddle's energy from the gas. RPBE has no dispersion term, so can put a state that dispersion binds, as it does a large adsorbed molecule, far too high. The methods' agreement is therefore also counted without it. A value “on a cluster” is a hybrid's on the slab, corrected to the named method on a cluster that is cut from it, and so isn't independent of that hybrid's."}], "members": [{"member": "(001)-2×1 with rebonded SB steps, at two neighbouring rebonded atoms at a step's foot (bare Si and bare Si)", "r²SCAN+rVV10": -0.42, "HSE06-D3(BJ)": -0.51, "rev-vdW-DF2": -0.57, "RPBE": 0.27, "ωB97M-V": -0.65}, {"member": "(110), at two bonded surface atoms (bare Si and bare Si)", "r²SCAN+rVV10": -0.11, "CCSD(T) on a cluster": -0.06, "HSE06-D3(BJ)": -0.17, "rev-vdW-DF2": -0.06, "RPBE": 0.8, "ωB97M-V on a cluster": -0.08}], "agreement": {"margin": 0.03, "all methods but RPBE and CCSD(T) on a cluster and ωB97M-V on a cluster": {"on_each_member's_sign": {"agree": 2, "disagree": 0}, "on_each_pair's_order": {"agree": 1, "disagree": 0}}, "all methods": {"on_each_member's_sign": {"agree": 0, "disagree": 2}, "on_each_pair's_order": {"agree": 1, "disagree": 0}}, "HSE06-D3(BJ) against r²SCAN+rVV10": {"on_each_member's_sign": {"agree": 2, "disagree": 0}, "on_each_pair's_order": {"agree": 1, "disagree": 0}, "mean_difference": -0.075, "mean_absolute_difference_as_percent_of_the_mean_size": 28.3, "mean_absolute_difference_in_changes_between_members_as_percent_of_their_mean_size": 9.7}, "rev-vdW-DF2 against r²SCAN+rVV10": {"on_each_member's_sign": {"agree": 2, "disagree": 0}, "on_each_pair's_order": {"agree": 1, "disagree": 0}, "mean_difference": -0.05, "mean_absolute_difference_as_percent_of_the_mean_size": 37.7, "mean_absolute_difference_in_changes_between_members_as_percent_of_their_mean_size": 64.5}, "RPBE against r²SCAN+rVV10": {"on_each_member's_sign": {"agree": 0, "disagree": 2}, "on_each_pair's_order": {"agree": 1, "disagree": 0}, "mean_difference": 0.8, "mean_absolute_difference_as_percent_of_the_mean_size": 301.9, "mean_absolute_difference_in_changes_between_members_as_percent_of_their_mean_size": 71.0}}}, {"quantity": "the adsorption energy, in eV", "methods_and_checks": [{"for": ["(001)-2×1 with rebonded SB steps, at two neighbouring rebonded atoms at a step's foot (bare Si and bare Si)"], "about": "Plane-wave PAW DFT on slabs in the DFT code, with no zero-point terms. A learned potential proposed the structures, r²SCAN+rVV10 converged them, and any other method is a single point on those. This sort of step missed our check against measurements. Against 3 measured activation energies of hydrides' and HCl's sticking on Si(001) and Ge(001), with zero-point terms added and the lowest of our mechanisms for each, r²SCAN+rVV10 was off by 0.33 eV on average (98% of their mean size), and too low in each. On the same structures the error was 0.26 eV (77%) in HSE06-D3(BJ), 0.21 eV (62%) in rev-vdW-DF2, 0.19 eV (57%) in RPBE. An apparent activation energy of sticking is only a rough measure of the saddle's energy from the gas. RPBE has no dispersion term, so can put a state that dispersion binds, as it does a large adsorbed molecule, far too high. The methods' agreement is therefore also counted without it."}, {"for": ["(110), at two bonded surface atoms (bare Si and bare Si)"], "about": "Plane-wave PAW DFT on slabs in the DFT code, with no zero-point terms. A learned potential proposed the structures, r²SCAN+rVV10 converged them, and any other method is a single point on those. This sort of step missed our check against measurements. Against 3 measured activation energies of hydrides' and HCl's sticking on Si(001) and Ge(001), with zero-point terms added and the lowest of our mechanisms for each, r²SCAN+rVV10 was off by 0.33 eV on average (98% of their mean size), and too low in each. On the same structures the error was 0.26 eV (77%) in HSE06-D3(BJ), 0.21 eV (62%) in rev-vdW-DF2, 0.19 eV (57%) in RPBE. An apparent activation energy of sticking is only a rough measure of the saddle's energy from the gas. RPBE has no dispersion term, so can put a state that dispersion binds, as it does a large adsorbed molecule, far too high. The methods' agreement is therefore also counted without it. A value “on a cluster” is a hybrid's on the slab, corrected to the named method on a cluster that is cut from it, and so isn't independent of that hybrid's."}], "members": [{"member": "(001)-2×1 with rebonded SB steps, at two neighbouring rebonded atoms at a step's foot (bare Si and bare Si)", "r²SCAN+rVV10": -0.61, "HSE06-D3(BJ)": -0.69, "rev-vdW-DF2": -0.84, "RPBE": 0.03, "ωB97M-V": -0.73}, {"member": "(110), at two bonded surface atoms (bare Si and bare Si)", "r²SCAN+rVV10": -0.33, "CCSD(T) on a cluster": -0.36, "HSE06-D3(BJ)": -0.43, "rev-vdW-DF2": -0.35, "RPBE": 0.22, "ωB97M-V on a cluster": -0.38}], "agreement": {"margin": 0.03, "all methods but RPBE and CCSD(T) on a cluster and ωB97M-V on a cluster": {"on_each_member's_sign": {"agree": 2, "disagree": 0}, "on_each_pair's_order": {"agree": 1, "disagree": 0}}, "all methods": {"on_each_member's_sign": {"agree": 0, "disagree": 1, "too_close_to_tell": 1}, "on_each_pair's_order": {"agree": 1, "disagree": 0}}, "HSE06-D3(BJ) against r²SCAN+rVV10": {"on_each_member's_sign": {"agree": 2, "disagree": 0}, "on_each_pair's_order": {"agree": 1, "disagree": 0}, "mean_difference": -0.09, "mean_absolute_difference_as_percent_of_the_mean_size": 19.1, "mean_absolute_difference_in_changes_between_members_as_percent_of_their_mean_size": 7.1}, "rev-vdW-DF2 against r²SCAN+rVV10": {"on_each_member's_sign": {"agree": 2, "disagree": 0}, "on_each_pair's_order": {"agree": 1, "disagree": 0}, "mean_difference": -0.125, "mean_absolute_difference_as_percent_of_the_mean_size": 26.6, "mean_absolute_difference_in_changes_between_members_as_percent_of_their_mean_size": 75.0}, "RPBE against r²SCAN+rVV10": {"on_each_member's_sign": {"agree": 0, "disagree": 1, "too_close_to_tell": 1}, "on_each_pair's_order": {"agree": 1, "disagree": 0}, "mean_difference": 0.595, "mean_absolute_difference_as_percent_of_the_mean_size": 126.6, "mean_absolute_difference_in_changes_between_members_as_percent_of_their_mean_size": 32.1}}}, {"quantity": "the reaction energy, in eV", "methods_and_checks": [{"for": ["(001)-2×1 with rebonded SB steps, at two neighbouring rebonded atoms at a step's foot (bare Si and bare Si)"], "about": "Plane-wave PAW DFT on slabs in the DFT code, with no zero-point terms. A learned potential proposed the structures, r²SCAN+rVV10 converged them, and any other method is a single point on those. This sort of step missed our check against measurements. Against 3 measured activation energies of hydrides' and HCl's sticking on Si(001) and Ge(001), with zero-point terms added and the lowest of our mechanisms for each, r²SCAN+rVV10 was off by 0.33 eV on average (98% of their mean size), and too low in each. On the same structures the error was 0.26 eV (77%) in HSE06-D3(BJ), 0.21 eV (62%) in rev-vdW-DF2, 0.19 eV (57%) in RPBE. An apparent activation energy of sticking is only a rough measure of the saddle's energy from the gas. RPBE has no dispersion term, so can put a state that dispersion binds, as it does a large adsorbed molecule, far too high. The methods' agreement is therefore also counted without it."}, {"for": ["(110), at two bonded surface atoms (bare Si and bare Si)"], "about": "Plane-wave PAW DFT on slabs in the DFT code, with no zero-point terms. A learned potential proposed the structures, r²SCAN+rVV10 converged them, and any other method is a single point on those. This sort of step missed our check against measurements. Against 3 measured activation energies of hydrides' and HCl's sticking on Si(001) and Ge(001), with zero-point terms added and the lowest of our mechanisms for each, r²SCAN+rVV10 was off by 0.33 eV on average (98% of their mean size), and too low in each. On the same structures the error was 0.26 eV (77%) in HSE06-D3(BJ), 0.21 eV (62%) in rev-vdW-DF2, 0.19 eV (57%) in RPBE. An apparent activation energy of sticking is only a rough measure of the saddle's energy from the gas. RPBE has no dispersion term, so can put a state that dispersion binds, as it does a large adsorbed molecule, far too high. The methods' agreement is therefore also counted without it. A value “on a cluster” is a hybrid's on the slab, corrected to the named method on a cluster that is cut from it, and so isn't independent of that hybrid's."}], "members": [{"member": "(001)-2×1 with rebonded SB steps, at two neighbouring rebonded atoms at a step's foot (bare Si and bare Si)", "r²SCAN+rVV10": -2.32, "HSE06-D3(BJ)": -2.42, "rev-vdW-DF2": -2.31, "RPBE": -1.61, "ωB97M-V": -2.69}, {"member": "(110), at two bonded surface atoms (bare Si and bare Si)", "r²SCAN+rVV10": -1.97, "CCSD(T) on a cluster": -2.02, "HSE06-D3(BJ)": -2.05, "rev-vdW-DF2": -1.77, "RPBE": -0.93, "ωB97M-V on a cluster": -2.01}], "agreement": {"margin": 0.03, "all methods but RPBE and CCSD(T) on a cluster and ωB97M-V on a cluster": {"on_each_member's_sign": {"agree": 2, "disagree": 0}, "on_each_pair's_order": {"agree": 1, "disagree": 0}}, "all methods": {"on_each_member's_sign": {"agree": 2, "disagree": 0}, "on_each_pair's_order": {"agree": 1, "disagree": 0}}, "HSE06-D3(BJ) against r²SCAN+rVV10": {"on_each_member's_sign": {"agree": 2, "disagree": 0}, "on_each_pair's_order": {"agree": 1, "disagree": 0}, "mean_difference": -0.09, "mean_absolute_difference_as_percent_of_the_mean_size": 4.2, "mean_absolute_difference_in_changes_between_members_as_percent_of_their_mean_size": 5.7}, "rev-vdW-DF2 against r²SCAN+rVV10": {"on_each_member's_sign": {"agree": 2, "disagree": 0}, "on_each_pair's_order": {"agree": 1, "disagree": 0}, "mean_difference": 0.105, "mean_absolute_difference_as_percent_of_the_mean_size": 4.9, "mean_absolute_difference_in_changes_between_members_as_percent_of_their_mean_size": 54.3}, "RPBE against r²SCAN+rVV10": {"on_each_member's_sign": {"agree": 2, "disagree": 0}, "on_each_pair's_order": {"agree": 1, "disagree": 0}, "mean_difference": 0.875, "mean_absolute_difference_as_percent_of_the_mean_size": 40.8, "mean_absolute_difference_in_changes_between_members_as_percent_of_their_mean_size": 94.3}}}]}